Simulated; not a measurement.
{"material": "amorphous As₄₉Te₃₀Se₂₁", "nominal_atomic_percent": {"As": 49.0, "Se": 21.0, "Te": 30.0}, "how_its_cells_were_made": "A learned potential (a NEP) cooled 6 melts of about 100 atoms (starting temperature 1200 K) at 0.7 K/ps, under 0.3 GPa, and another, PET-MAD, annealed them. VASP, in r²SCAN+rVV10 without spin, then relaxed each glass's atoms and volume at 0 K. The melts were cooled under a load, which was chosen to bring six trial glasses near their measured densities. So fast a quench leaves more disorder than a real glass has, and the composition may really crystallise or unmix.", "cell": "Number 1 of 6. One cell's values scatter about the glass's.", "atoms_in_the_cell": {"As": 48, "Se": 21, "Te": 30}, "structure": {"method": "A learned potential's quench, last relaxed in r²SCAN+rVV10 by our DFT code.", "cubic_cell_side_angstrom": 14.615, "positions_angstrom": {"As": [[10.13, 1.13, 13.13], [9.16, 9.33, 6.71], [5.5, 9.98, 12.79], [9.79, 14.41, 6.05], [3.22, 1.74, 10.69], [10.61, 3.77, 10.9], [0.75, 5.52, 6.4], [2.19, 9.9, 13.52], [0.9, 12.93, 4.66], [1.99, 3.82, 0.02], [4.28, 3.73, 4.92], [10.65, 1.38, 3.27], [9.63, 9.76, 2.94], [13.28, 11.31, 14.56], [13.54, 5.2, 1.66], [0.81, 8.81, 0.68], [1.42, 8.57, 11.59], [11.5, 10.33, 11.19], [3.82, 14.61, 2.56], [9.0, 3.35, 12.81], [11.89, 4.05, 7.68], [4.95, 9.43, 10.43], [6.66, 6.47, 11.87], [14.04, 6.46, 9.75], [7.0, 12.22, 4.99], [4.88, 6.99, 10.24], [7.74, 1.79, 0.89], [8.62, 4.05, 1.37], [4.92, 3.77, 8.48], [5.37, 2.41, 1.21], [8.35, 0.51, 2.96], [8.14, 7.56, 5.4], [4.7, 0.05, 13.59], [5.44, 4.45, 2.78], [7.65, 7.76, 0.45], [0.32, 7.56, 7.7], [11.61, 12.85, 3.13], [7.87, 10.22, 12.13], [10.97, 6.63, 13.1], [5.62, 7.71, 13.7], [3.4, 9.62, 2.95], [5.09, 1.37, 7.83], [11.56, 6.46, 7.19], [5.46, 10.53, 5.97], [9.21, 11.11, 5.0], [1.55, 1.1, 2.46], [10.21, 3.22, 4.88], [6.84, 2.47, 11.97]], "Se": [[11.45, 1.52, 11.09], [13.9, 4.15, 8.99], [1.38, 10.65, 2.17], [2.43, 6.46, 7.82], [3.54, 13.23, 0.54], [10.83, 3.11, 1.62], [3.24, 12.85, 4.07], [2.66, 9.86, 10.0], [10.04, 7.57, 3.92], [12.57, 3.62, 5.39], [1.55, 6.67, 4.43], [11.76, 7.18, 9.48], [7.7, 4.31, 3.62], [11.98, 10.47, 3.0], [8.85, 9.71, 14.26], [9.31, 1.99, 6.76], [5.67, 4.96, 6.5], [6.64, 8.6, 2.5], [2.01, 3.47, 2.45], [0.34, 5.62, 14.36], [12.21, 4.66, 12.51]], "Te": [[8.42, 8.06, 10.77], [7.86, 13.2, 7.3], [6.93, 9.72, 7.98], [0.49, 0.94, 4.93], [11.37, 6.6, 1.08], [0.83, 1.55, 14.01], [0.59, 11.89, 12.83], [8.49, 14.21, 11.74], [13.99, 7.24, 3.28], [5.52, 4.09, 13.75], [3.66, 13.86, 11.34], [11.34, 12.23, 13.04], [7.28, 3.72, 9.7], [12.29, 11.19, 7.43], [9.03, 5.79, 7.13], [13.61, 0.71, 7.84], [4.12, 12.26, 7.48], [0.76, 2.38, 11.4], [2.49, 1.15, 8.24], [13.48, 13.52, 1.38], [1.48, 11.72, 6.97], [13.64, 11.17, 9.88], [2.99, 7.54, 1.37], [5.53, 10.82, 1.79], [5.4, 1.4, 5.27], [6.91, 13.2, 13.75], [9.38, 13.05, 1.64], [2.86, 6.37, 11.81], [11.46, 13.77, 8.14], [12.75, 8.52, 12.64]]}}, "density": {"method": "The volume that VASP's r²SCAN+rVV10 gave after the learned potential's quench.", "known_error": "It was about 4% under the measured density in 32 chalcogenide glasses and films.", "g_per_cm3": 4.83}, "thermal_conductivity": {"method": "Calculated by the harmonic theory of Allen and Feldman, in r²SCAN+rVV10 without spin, by our plane-wave PAW DFT code. That relaxed the cell's atoms again at its volume, to 0.003 eV/Å, and found its force constants by perturbation theory, at 300 eV and Γ. They were interpolated to 4×4×4 wavevectors, with the long-ranged forces of the Born charges. A mode's diffusivity sums its couplings to the others by the heat flux, and we gave that sum's delta function a Gaussian's standard deviation of 0.35 meV, which is four spacings of the lower half of the modes. The modes have Bose–Einstein statistics, and the structure is frozen at every temperature. Anharmonicity, the long free paths of sound waves, any electrons' heat and a film's interfaces are left out.", "known_error": "It usually reads low, and it failed its check on changes. For about 35 chalcogenide glasses and films at room temperature, it gave a median of about 0.75 of the measured value, and 0.6 to 1.15 for eight in ten. Most bulk selenides read about 0.7, as did Ge₂Sb₂Te₅, the best-measured film, while one laboratory's films and two Te-rich glasses mostly read high. It followed the changes among bulk Ge–Ga–Se glasses, but among like tellurides it did worse than assuming none. Other temperatures are unchecked, and many such glasses soften or crystallise below 600 K.", "at_300_k_w_per_m_k": 0.121, "along_x_y_and_z_at_300_k_w_per_m_k": [0.115, 0.108, 0.141], "by_temperature_w_per_m_k": {"100 K": 0.113, "150 K": 0.118, "200 K": 0.12, "250 K": 0.121, "300 K": 0.121, "400 K": 0.122, "500 K": 0.122, "600 K": 0.122}}, "dielectric_response": {"method": "Perturbation theory in r²SCAN+rVV10 by our DFT code, on one shifted k-point, with the ions' part from the harmonic modes at Γ. One soft mode can dominate that part in a cell.", "known_error": "These weren't checked against measurements, and defect levels in a quenched cell's gap can inflate them. In 99 chalcogenide cells the electronic constant was a median 6% above that of a method in VASP, and the static one 9%. In this cell, the program warned that the k-points may be too few for this response.", "electronic_dielectric_constant": 10.3, "static_dielectric_constant": 13.6, "mean_born_charges_e": {"As": 0.8, "Se": -1.16, "Te": -0.47}}, "run_times": ["r²SCAN+rVV10 relaxation, perturbation theory with a field and Allen–Feldman sums in our DFT code (99 atoms): 1,098 s on 16 vCPUs (AMD EPYC)."]}